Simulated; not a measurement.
{"molecule": "SbEt3", "what": "The cross section and rate for the ionisation of triethylantimony by electrons, with its polarisability, in the gas", "formula": "C6H15Sb", "ligands": {"Et": "ethyl"}, "about": "Each species is calculated as one molecule in vacuum, in its lowest form found. Molecules are chosen to fill series, and some have never been made.", "series": ["The ions of MEt3, in the gas", "The ions of SbX3, in the gas", "The ions of SbH₃₋ₙEtₙ, in the gas", "The ions of SbEtₙ, in the gas", "The ions of SbEt₃₋ₙClₙ, in the gas"], "method": {"structure": "The lowest form found of the neutral, a singlet, from starts that the learned potential OrbMol-v2 proposed. It was relaxed in ωB97X-D3(BJ), in PySCF.", "cross_section": "The binary-encounter-Bethe (BEB) model of Kim and Rudd (Phys. Rev. A 50, 3954), a formula with no fitted constant, on the binding and kinetic energies of Hartree–Fock orbitals from PySCF 2.15.1. Those are in def2-TZVP. The level with the largest share (94%) of the orbital that ωB97X-D3(BJ)'s ion lacks is moved to ωB97M-V's vertical ionisation energy, as is any that lies above that, and the others keep Hartree–Fock's energies, which are often too deep. The rates depend strongly on those levels, so they're rougher than the peak. It's the total over all the ions that a collision gives, but leaves out excitation followed by autoionisation. Orbitals of like energies are listed together. Atoms beyond Ne have that basis uncontracted, and SBKJC core potentials, after Huo and Kim (Chem. Phys. Lett. 319, 576). Ionisation from those cores is left out.", "on_G₀W₀'s_levels": "The same sum, on ωB97X-D3(BJ)'s orbitals in that basis, with their binding energies from PySCF's G₀W₀ (density-fitted, by analytic continuation), and with no level moved. Each estimates a band of the photoelectron spectrum, without spin–orbit coupling, though beyond about 20 eV a real band often breaks up into satellites. Levels that DFT puts deeper than 40 eV only keep DFT's energies, and are marked so. A level's make-up is Löwdin's, in the free atoms' orbitals.", "dipole_and_polarisability": "ωB97M-V without its VV10 term, in PySCF, with all electrons in x2c-TZVPPall and diffuse functions. The polarisability is the electronic part alone, from the dipole in small static fields."}, "checks_against_measurements": ["On 13 measured peak cross sections of main-group molecules (etchants, CO2 and halides of Si, Ga, Ge and Sn), BEB on Hartree–Fock's levels is off by a mean of 1.54 Å² (20.6%), and it misses the limits that were set beforehand (20% in values, 50% in their differences, and 85% of those with the right sign). Its mean signed error is -9.8%, and its largest is 3.71 Å². Its differences between related molecules are 38% off, and 10 of the 11 that are clearly not zero have the right sign. On those 13, BEB on G₀W₀'s levels is off by 22.7%, and misses the limits too. On 7 more (alcohols, oxides of nitrogen and C2H2), which are too few to judge, the two are off by 12.5% and 20.6%, or 16.1% and 19.5% with a rough value for SiMe4.", "The rates, and the cross sections away from the peak, aren't checked.", "On 240 measured photoelectron bands up to 20 eV, of 50 small closed-shell molecules with no metal (matched in order), G₀W₀ is off by a mean of 0.24 eV (1.6%) and at most 1.0 eV, which passes the limit of 3% that was set beforehand. On 58 measured first bands of closed shells, many with heavy atoms, G₀W₀ is off by a mean of 0.15 eV (1.3%) and at most 0.5 eV, which passes the limit of 3% that was set beforehand. Radicals' aren't checked.", "On 16 measured polarisabilities (of hydrides, halides, three metallocenes and OsO4), ωB97M-V is off by a mean of 0.31 Å³ (3.6%), which passes the limit of 6% that was set beforehand, as do its trends. It had no case like this one, so this counts as unchecked."], "vertical_ionisation_energy_eV": {"ωB97M-V": 8.02, "PBE0-D3(BJ)": 7.91, "r²SCAN-D4": 7.87, "B2GP-PLYP-D3(BJ)": 7.98, "CCSD(T)": 8.06}, "Hartree–Fock_orbitals_[binding_eV,kinetic_eV,electrons]": [[8.3, 17.0, 2, "moved to the ionisation energy"], [10.4, 27.0, 4], [13.1, 28.7, 2], [13.5, 27.3, 4], [13.9, 30.9, 4], [14.2, 30.0, 2], [14.8, 27.4, 2], [15.4, 26.2, 4], [16.1, 24.2, 2], [16.7, 22.6, 4], [18.0, 18.6, 2], [22.5, 33.1, 4], [23.2, 29.8, 2], [27.4, 34.7, 4], [28.0, 31.6, 2], [305.3, 435.9, 12]], "BEB_cross_section_Å²": {"10 eV": 0.647, "12 eV": 1.68, "15 eV": 3.68, "20 eV": 8.5, "30 eV": 15.3, "50 eV": 20.6, "70 eV": 21.5, "100 eV": 20.5, "200 eV": 15.8, "500 eV": 9.08, "1000 eV": 5.45}, "its_peak": {"eV": 68, "Å²": 21.5}, "BEB_rate_coefficient_for_Maxwellian_electrons_m³_per_s": {"kT = 2 eV": {"value": 9e-16, "with_the_methods'_highest_and_lowest_ionisation_energies": [8.8e-16, 9.7e-16]}, "kT = 3 eV": {"value": 5.8e-15, "with_the_methods'_highest_and_lowest_ionisation_energies": [5.7e-15, 6e-15]}, "kT = 5 eV": {"value": 3.3e-14, "with_the_methods'_highest_and_lowest_ionisation_energies": [3.3e-14, 3.3e-14]}, "kT = 10 eV": {"value": 1.6e-13, "with_the_methods'_highest_and_lowest_ionisation_energies": [1.6e-13, 1.6e-13]}}, "on_G₀W₀'s_levels": {"G₀W₀_levels_[binding_eV,kinetic_eV,electrons,make-up]": [[8.2, 18.4, 2, "58% Sb 5p"], [9.8, 27.8, 4, "60% C 2p, 22% Sb 5p"], [12.3, 29.3, 2, "52% C 2p, 46% H 1s"], [12.7, 27.8, 4, "52% C 2p, 46% H 1s"], [12.9, 31.5, 4, "70% C 2p, 26% H 1s"], [13.2, 30.3, 2, "74% C 2p"], [13.8, 28.2, 2, "64% C 2p, 25% H 1s"], [14.4, 26.9, 4, "66% C 2p, 30% H 1s"], [14.9, 24.4, 2, "65% C 2p, 28% H 1s"], [15.5, 22.7, 4, "64% C 2p, 30% H 1s"], [16.4, 20.1, 2, "49% C 2p, 30% Sb 5s"], [20.0, 33.9, 4, "38% C 2s, 36% H 1s"], [20.5, 29.6, 2, "35% C 2s, 29% H 1s"], [23.8, 35.6, 4, "60% C 2s, 29% H 1s"], [24.3, 31.6, 2, "58% C 2s, 27% H 1s"], [279.4, 435.5, 12, "99% C 1s", "DFT's"]], "BEB_cross_section_Å²": {"10 eV": 0.564, "12 eV": 1.72, "15 eV": 4.39, "20 eV": 9.98, "30 eV": 17.7, "50 eV": 23.1, "70 eV": 23.8, "100 eV": 22.6, "200 eV": 17.3, "500 eV": 9.88, "1000 eV": 5.92}, "its_peak": {"eV": 66, "Å²": 23.9}, "BEB_rate_coefficient_for_Maxwellian_electrons_m³_per_s": {"kT = 2 eV": 9.5e-16, "kT = 3 eV": 6.5e-15, "kT = 5 eV": 3.8e-14, "kT = 10 eV": 1.8e-13}, "agreement": "Its first level, at 8.23 eV, is 2% above ωB97M-V's vertical ionisation energy without its spin–orbit shift. Its peak is 11% above that on Hartree–Fock's levels, and its rate at kT = 3 eV is 12% above theirs."}, "in_ωB97M-V": {"dipole_moment_D": 0.83, "mean_polarisability_Å³": 18.0}, "atoms_in_ωB97X-D3(BJ)_Å": "Sb 0.000 0.000 0.000; C -0.925 1.362 2.674; C 0.159 0.455 2.099; H -1.928 0.921 2.558; H -0.940 2.344 2.175; H -0.771 1.545 3.751; H 0.180 -0.514 2.623; H 1.159 0.896 2.244; C -2.351 -1.775 0.876; C -2.082 -0.531 0.030; H -2.075 -1.612 1.931; H -3.416 -2.063 0.857; H -1.769 -2.641 0.517; H -2.389 -0.696 -1.015; H -2.656 0.333 0.399; C 0.904 2.912 -0.385; C -0.308 2.022 -0.657; H 1.812 2.516 -0.869; H 0.752 3.939 -0.759; H 1.115 2.985 0.695; H -1.210 2.416 -0.163; H -0.529 1.982 -1.736", "run_times": ["ωB97X-D3(BJ) relaxations of a neutral species, with its vibrations, and its single points in four functionals and with spin–orbit coupling, and its ions at that structure, its Hartree–Fock orbitals and its dipole in small fields, in PySCF (22 atoms): 724 s on 8 vCPUs (AMD EPYC).", "ωB97X-D3(BJ) single points of a neutral and its cation, with the neutral's Hartree–Fock orbitals and G0W0 levels, in PySCF (22 atoms): 87 s on 8 vCPUs (Intel Xeon)."]}